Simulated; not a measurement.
{"formula": "SmAgS2", "space_group": "P4_32_12", "property": "orbital make-up of the electronic states", "method": {"name": "r²SCAN, with Löwdin's projections of the states", "program": "our DFT code", "known_error": "In our tests on 61 crystals, our DFT code and VASP agreed within 0.05 eV on a centre and 1 point on a share nine times in ten, but another choice of orbitals often changes a share by 10 to 60% of itself, and typically moves a centre by 0.1 eV, or by 0.3 for an early metal's d and 0.7 for a metal's p."}, "notes": ["Our DFT code projects the states on free atoms' orbitals, made orthogonal by Löwdin's method, and our own script averages over energy, so counts and shares are approximate.", "A shell's centre is the mean energy of the middle 80% of its filled states, over all its element's atoms, and its marks are the means around their 10% and 90% points. Its count includes its share of the bonds, so a formally empty shell has one too.", "Energies are from the valence-band top, and states are counted down to −12 eV, or −17 for Sm 5d and S 3p. A shell may have gaps between its marks, so its centre is a mean and needn't be a level. Weight in a distant band can pull a mark far out, and the centre too.", "The shares of the highest filled and the lowest empty state are means over any states that are degenerate with them. Those within 0.3 eV can differ, since a flatter band nearby can outweigh that state.", "The rest of the states lies in shells that aren't named, such as most elements' outer s, or in no orbital, as between the atoms. Most metals' empty p shells aren't projected on, so their neighbours' counts and shares take in part of that weight.", "The d shell of Sm is wide enough to take in part of the neighbours' states, so its weight in the filled states can be too high.", "The remaining notes are on the crystal's structure and ground state.", "Sm is calculated as trivalent, with its 4f electrons held in the core, so their moment and levels are left out. Its PAW file is pslibrary's, regenerated with an added f projector that was set by agreement with VASP.", "Sm's empty 4f level may really lie below the conduction band, and narrow the gap.", "r²SCAN puts Cu's and Ag's filled d levels too high, so such a compound's gap is typically 0.6 to 1.1 eV too narrow, and can close."], "values": {"filled_shells": {"Ag 4d": {"electrons_per_atom": 9.8, "centre_eV": -3.42, "lower_mark_eV": -4.5, "upper_mark_eV": -1.7}, "Sm 5d": {"electrons_per_atom": 1.8, "centre_eV": null, "lower_mark_eV": null, "upper_mark_eV": -1.7}, "S 3p": {"electrons_per_atom": 4.8, "centre_eV": -2.69, "lower_mark_eV": -4.5, "upper_mark_eV": -1.0}}, "shares_within_0.3_eV_of_the_valence_band_top_percent": {"S 3p": 63, "Ag 4d": 27, "Sm 5d": 3, "the rest": 8}, "shares_within_0.3_eV_of_the_conduction_band_bottom_percent": {"Sm 5d": 76, "S 3p": 7, "Ag 4d": 2, "the rest": 16}, "shares_of_the_highest_filled_state_percent": {"S 3p": 62, "Ag 4d": 28, "Sm 5d": 2, "the rest": 8}, "shares_of_the_lowest_empty_state_percent": {"Sm 5d": 91, "Ag 4d": 4, "the rest": 5}}, "structure": {"cell": {"a": 7.769, "c": 12.74}, "sites": [["Ag", "8b", 0.0169, 0.258, 0.3054], ["Sm", "8b", 0.001, 0.2499, 0.8724], ["S", "8b", 0.0259, 0.2248, 0.6518], ["S", "8b", 0.0328, 0.2825, 0.0929]], "relaxed_in": "r²SCAN", "starting_structure": "a calculated one from the Materials Project"}, "ground_state": {"method": "r²SCAN", "program": "our DFT code", "energy_above_hull_meV_per_atom": 4, "magnetic_order_without_4f_moments": "none"}, "notes_on_the_results": {"notes": ["Part of Sm 5d lies far down, among the s bands, which pull its lower mark down to −11.7 eV, and can pull its centre too, which comes out at −3.87 eV, so neither is given as a value.", "The remaining notes are on the crystal's structure and ground state.", "The crystal's relaxation began in space group P2_1 with 32 atoms in the primitive cell, and ended within 0.03 Å of the higher symmetry of space group P4_32_12."]}, "run_times": {"this_property": ["Our DFT code, r²SCAN single point with density of states (32 atoms, 48 k-points, 245-point k-mesh for the density of states): 4.8 min on 16 vCPUs (AMD EPYC)."]}}